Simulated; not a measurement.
{"formula": "NiRhNbO6", "space_group": "P4_2nm", "property": "magnetic ground state among collinear orders", "method": {"name": "r²SCAN+U (U = 2.4 eV on Ni)", "program": "dft", "known_error": "On oxides and halides with a U in our tests, it told rightly whether a magnet has a net moment or is an antiferromagnet in 158 of 184, missed measured ordered moments by 0.3 μB on average, and gave an order to 10 of 11 that really have none. Its competing phases and elements may have used one too. Put on one zero, their energies agreed within 0.13 meV per atom in nine of ten, but about one magnetic run in fifty ended in another state."}, "notes": ["The moments are spins alone, and a site's is that within a sphere whose radius is about 0.4 of its atom's shortest bond. That holds only a third to three quarters of a 4d or 5d ion's spin.", "A label such as O1 counts that element's sites, in the structure's order."], "caution": "Some of these results are doubtful; see the notes after them.", "values": {"magnetic_order": "antiferromagnetic", "kind_of_order_is_decided_in_this_method": true, "net_moment_μB_per_formula_unit": 0.0, "site_moments_μB": {"Ni": [1.6, -1.6], "Rh": [0.76, -0.76], "O1": [0.08, -0.08], "O2": [0.03, -0.03], "O3": [0.14, -0.14]}, "list_of_orders": [{"order": "the ground state's order (spins opposed in none of the Ni–Rh pairs at 3.03 Å, half at 3.61 Å and all of the Ni–Ni pairs at 4.65 Å)", "energy_meV_per_magnetic_atom": -68}, {"order": "Ni opposed to Rh (spins opposed in all of the Ni–Rh pairs at 3.03 Å, all at 3.61 Å and none of the Ni–Ni pairs at 4.65 Å)", "energy_meV_per_magnetic_atom": -56}, {"order": "spins opposed in all of the Ni–Rh pairs at 3.03 Å, half at 3.61 Å and all of the Ni–Ni pairs at 4.65 Å", "energy_meV_per_magnetic_atom": -47}, {"order": "parallel spins", "energy_meV_per_magnetic_atom": 0}]}, "structure": {"cell": {"a": 4.615, "c": 9.117}, "sites": [["Ni", "2a", 0, 0, 0], ["Rh", "2a", 0, 0, 0.3346], ["Nb", "2a", 0, 0, 0.6653], ["O", "4c", 0.1947, 0.1947, 0.5015], ["O", "4c", 0.1969, 0.1969, 0.1721], ["O", "4c", 0.2075, 0.2075, 0.8285]], "relaxed_in": "r²SCAN+U (U = 2.4 eV on Ni)", "starting_structure": "a calculated one from the Alexandria database"}, "ground_state": {"method": "r²SCAN+U", "program": "dft", "energy_above_hull_meV_per_atom": 89}, "notes_on_the_results": {"notes": ["By their coarse meshes of k-points, the list's energies can be several meV off.", "Spins are parallel out to 3.05 Å, and opposed in half of the Ni–Rh pairs at 3.59 Å and in all of the Ni–Ni pairs at 4.61 Å.", "This is the lowest state found from 16 collinear starts. The list's distances and energies, per Ni or Rh atom, are from rougher runs with fewer k-points, on the structure relaxed from parallel spins. With the two compared states relaxed and with the full k-points, this state lies 81 meV per Ni or Rh atom below parallel spins. The list leaves out further states, from −26 up. In the list, the states at −56, −47 and 0 are metals.", "The electrons with a U may settle in several states, and this is the lowest that a search found in this cell.", "The crystal has moments on Rh, which has no U, and in our tests on such compounds the gap in r²SCAN+U was typically a third of HSE06's.", "The ground state leaves out spin–orbit coupling, which is strong on Rh, and can change or remove the moments, and with them the order and any gap."]}}